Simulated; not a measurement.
{"formula": "YBiMg2O6", "space_group": "R3", "property": "Seebeck coefficient against doping and temperature", "of": {"carriers": "holes"}, "method": {"name": "Boltzmann equation at a constant relaxation time, on HSE06's bands with spin–orbit coupling", "program": "The DFT code and BoltzTraP2 26.3.1", "known_error": "In our only tests with gaps over 1 eV in r²SCAN, on three oxides and TiCoSb, whose gaps reach 2.2 eV, it fell short of all 14 measured coefficients, typically by a third. Our tests had bands that were fitted to HSE06's levels at fewer k-points."}, "notes": ["Each mass is that of one parabolic band with as many holes and the same conductivity or Seebeck coefficient.", "The values without an axis are for grains of all orientations side by side.", "While one sign of carrier conducts, the coefficient depends on how the relaxation time changes with energy, and not on its length. The second set of values has scattering in proportion to the density of states, which in doped crystals missed measurements by more, nearly always falling short, and sometimes had the wrong sign.", "Doping only moves the Fermi level in the static crystal's bands, which is crude at 10²¹ per cm³. Phonon drag and polarons are left out, and whether the crystal can be so doped or so heated isn't calculated.", "The remaining notes are on the crystal's structure and ground state.", "The gap in r²SCAN is typically 20 to 30% too narrow, by our tests."], "caution": "Some of these results are doubtful; see the notes after them.", "values": {"net_doping_per_cm3": [1e+18, 1e+19, 1e+20, 1e+21], "seebeck_coefficient_microvolt_per_K": {"300 K": [836, 638, 440, 243], "600 K": [901, 702, 504, 306], "900 K": [930, 731, 533, 334]}, "seebeck_coefficient_with_scattering_by_density_of_states_microvolt_per_K": {"300 K": [791, 593, 396, 210], "600 K": [898, 700, 502, 307], "900 K": [940, 741, 543, 345]}, "seebeck_coefficient_by_axis_microvolt_per_K": {"a": {"300 K": [825, 627, 429, 232], "600 K": [894, 696, 498, 300], "900 K": [926, 728, 530, 331]}, "c": {"300 K": [860, 662, 464, 268], "600 K": [913, 714, 516, 317], "900 K": [935, 737, 538, 340]}}, "conductivity_over_relaxation_time_1e18_per_ohm_m_s": {"300 K": [0.0041, 0.041, 0.41, 3.9], "600 K": [0.0029, 0.029, 0.29, 2.9], "900 K": [0.0025, 0.025, 0.25, 2.4]}, "conductivity_over_relaxation_time_by_axis_1e18_per_ohm_m_s": {"a": {"300 K": [0.0043, 0.043, 0.42, 4.0], "600 K": [0.0028, 0.028, 0.28, 2.7], "900 K": [0.0023, 0.023, 0.23, 2.3]}, "c": {"300 K": [0.0038, 0.038, 0.38, 3.7], "600 K": [0.0031, 0.031, 0.31, 3.1], "900 K": [0.0027, 0.027, 0.27, 2.7]}}, "fermi_level_below_the_valence_band_top_eV": {"300 K": [-0.19, -0.13, -0.07, -0.01], "600 K": [-0.44, -0.32, -0.2, -0.08], "900 K": [-0.7, -0.52, -0.35, -0.16]}, "conductivity_mass_in_electron_masses": {"300 K": [6.8, 6.9, 6.9, 7.3], "600 K": [9.6, 9.6, 9.6, 9.8], "900 K": [11, 11, 11, 12]}, "seebeck_mass_in_electron_masses": {"300 K": [14, 14, 14, 14], "600 K": [12, 12, 12, 12], "900 K": [9.8, 9.8, 9.8, 9.6]}, "highest_power_factor_over_relaxation_time_1e10_W_per_m_K2_s": {"300 K": 23, "600 K": 27, "900 K": 27}, "doping_at_that_power_factor_per_cm3": {"300 K": 1e+21, "600 K": 1e+21, "900 K": 1e+21}, "seebeck_coefficient_at_that_power_factor_microvolt_per_K": {"300 K": 243, "600 K": 306, "900 K": 334}, "gap_of_these_bands_eV": 3.42}, "structure": {"cell": {"a": 5.406, "c": 14.452}, "sites": [["Y", "3a", 0, 0, 0], ["Bi", "3a", 0, 0, 0.4885], ["Mg", "3a", 0, 0, 0.2814], ["Mg", "3a", 0, 0, 0.7844], ["O", "9b", 0.0056, 0.3105, 0.884], ["O", "9b", 0.028, 0.635, 0.0545]], "relaxed_in": "r²SCAN", "starting_structure": "a calculated one from the Alexandria database"}, "ground_state": {"method": "r²SCAN", "program": "dft", "energy_above_hull_meV_per_atom": 25, "magnetic_order": "none"}, "notes_on_the_results": {"notes": ["The holes are so heavy that they may hop rather than move in bands, which the calculation assumes.", "HSE06's levels were calculated at every k-point. A rough fit to them, from r²SCAN's bands, served only to choose the first of those k-points.", "The bands have a gap of 3.42 eV, against a gap of 2.39 eV in r²SCAN with spin–orbit coupling.", "Within 0.3 eV of their top, the valence bands have maxima at a point near k = (0.27, 0.15, 0.01) (6 valleys), at a point near k = (0.36, 0.11, 0.21) (6 valleys, in one spin–orbit branch, 0.07 eV lower), at the zone-boundary point k = (0, 0, 1.5) (one valley, in one spin–orbit branch, 0.10 eV lower), at the zone-boundary point k = (0, 0, 1.5) (one valley, in one spin–orbit branch, 0.12 eV lower) and further off at other points. Here k is in the reciprocal axes of the conventional cell. Valleys with a barrier of under 15 meV between them count as one. Where the coupling parts the spins, a valley that is named for a point may lie beside it. Where two bands cross, the interpolation can make the crossing look like a valley.", "The sums count the calculated bands' states within 1.2 eV of the band edges, with BoltzTraP2's limit on the Fermi function's argument (fd._FD_XMAX) set to 60. For the second set, our script finds the mean squared velocity at each energy in bins of 0.005 meV, on up to eight randomly shifted k-meshes.", "BoltzTraP2 interpolated the bands from 162 k-points that symmetry leaves distinct, and misses further points near the edges by about 2 meV. As a check, the sums were repeated with those further points in the interpolation, with other random shifts. That changes the given tables of Seebeck coefficients and conductivities by 3% or less, with a coefficient's size taken as at least 86 μV/K and at most 500.", "The highest power factor is sought among the dopings of 10¹⁷ to 10²¹ per cm³ that give the coefficient the carriers' own sign, and leave the Fermi level within 0.5 eV of the gap. At 300, 600 and 900 K it is still rising at one of those limits."]}, "run_times": {"this_property": ["r²SCAN+SOC single point with band energies, 5 runs (10 atoms, 98 k-points): from 11 s (bands at 60 k-points) to 30 s (bands at 114 k-points) on 16 vCPUs, summing to 96 s.", "Gaussian-process model of a hybrid's correction to the bands, 4 runs: 1 to 2 s each on 4 vCPUs (AMD EPYC), summing to 7 s.", "HSE06+SOC single point with band energies, 3 runs (10 atoms, 50 k-points, light settings): from 69 s to 84 s (both of those: bands at 14 k-points) on 16 vCPUs (AMD EPYC), summing to 3.8 min.", "HSE06+SOC single point with band energies, 3 runs (10 atoms, 50 k-points, light settings): from 2.9 min (bands at 28 k-points) to 15 min (bands at 110 k-points) on 16 vCPUs (Intel Xeon), summing to 32 min.", "BoltzTraP2, band interpolation and Boltzmann transport, 2 runs (10 atoms, 22 bands): 34 s (202 irreducible k-points) and 41 s (162 irreducible k-points) on 4 vCPUs (AMD EPYC).", "BoltzTraP2, band interpolation and search for valleys (10 atoms, 22 bands, 162 irreducible k-points): 6 s on 4 vCPUs (AMD EPYC).", "Together these used 10 vCPU-hours."]}}